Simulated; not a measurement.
{"formula": "Ca3Al2P4", "space_group": "Pnnm", "property": "electric field gradients and quadrupole couplings", "method": {"name": "r²SCAN", "program": "dft", "known_error": "In our tests on 74 crystals, 83 quadrupole couplings of various elements lay typically 10% from the measured ones, and within 25% four times in five, though small ones can be far off."}, "notes": ["The gradients are for atoms at rest. Vzz is the tensor's principal value of largest size. A coupling is the size of eQVzz/h, for the isotope's tabulated quadrupole moment Q (Stone, IAEA, INDC(NDS)-0833, 2021). A site's number counts its element's sites in the structure's order.", "The remaining notes are on the crystal's structure and ground state.", "The gap in r²SCAN is typically 20 to 30% too narrow, by our tests."], "caution": "Some of these results are doubtful; see the notes after them.", "structure": {"cell": {"a": 6.6, "b": 15.237, "c": 3.987}, "sites": [["Ca", "2a", 0, 0, 0], ["Ca", "4g", 0.2902, 0.2002, 0], ["Al", "4g", 0.1226, 0.4182, 0], ["P", "4g", 0.234, 0.5667, 0], ["P", "4g", 0.2621, 0.8392, 0]], "relaxed_in": "r²SCAN", "starting_structure": "a calculated one from the Open Quantum Materials Database"}, "values": {"sites": {"Ca1": {"Vzz_1e21_V_per_m2": -1.78, "asymmetry": 0.98, "isotope": "43Ca", "quadrupole_coupling_size_MHz": 1.75, "highest_NQR_line_MHz": 0.337}, "Ca2": {"Vzz_1e21_V_per_m2": 2.74, "asymmetry": 0.23, "isotope": "43Ca", "quadrupole_coupling_size_MHz": 2.7, "highest_NQR_line_MHz": 0.575}, "Al": {"Vzz_1e21_V_per_m2": -0.77, "asymmetry": 0.67, "Vzz_axis": "at 39° to its shortest bond (to P)", "isotope": "27Al", "quadrupole_coupling_size_MHz": 2.74, "highest_NQR_line_MHz": 0.765}, "P1": {"Vzz_1e21_V_per_m2": -4.59, "asymmetry": 0.28}, "P2": {"Vzz_1e21_V_per_m2": 3.16, "asymmetry": 0.71}}}, "ground_state": {"method": "r²SCAN", "program": "dft", "energy_above_hull_meV_per_atom": 0, "magnetic_order": "none"}, "notes_on_the_results": {"notes": ["By Löwdin's projections, Al's p orbital along the axis of Vzz holds 0.65 electrons, and the two across it 0.59 each on average. These counts move charge from anions to cations, so they compare only between sites with like neighbours, and to about 0.03 electron. In our tests an imbalance of under 0.2 electron followed the gradient poorly.", "Where the asymmetry is near 1, Vzz's sign and axis say little."]}, "run_times": {"this_property": ["r²SCAN single point with electric field gradients (18 atoms, 100 k-points): 8 s on 4 vCPUs (AMD EPYC).", "r²SCAN single point (18 atoms, 100 k-points): 12 s on 4 vCPUs (AMD EPYC).", "Together these used 80 vCPU-seconds."]}}